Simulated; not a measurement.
{"formula": "La2Cr2C3", "space_group": "C2/m", "property": "magnetic ground state among collinear orders", "method": {"name": "r²SCAN", "program": "dft", "known_error": "On metals of V to Ni other than oxides and halides in our tests, it told rightly whether a magnet has a net moment or is an antiferromagnet in 82 of 96, made strong magnets' net moments 14% too large on average, and gave moments to 13 of 22 that have no magnetic order. Its competing phases and elements may have used any of our builds. Put on one zero, their energies agreed within 0.13 meV per atom in nine of ten, but about one magnetic run in fifty ended in another state."}, "notes": ["The moments are spins alone, and a site's is that within a sphere whose radius is about 0.4 of its atom's shortest bond.", "A label such as C1 counts that element's sites, in the structure's order.", "r²SCAN puts the magnetic metals Cr, Fe and Co too low in energy beside many of their compounds, so one that has been made can seem unstable, most of all where that element is among its competing phases.", "Plain r²SCAN's moments in the antiferromagnetic metals that we tested were about right where the measured ones are large, but 1 to 2 μB too high where those are about 2 μB or less. Plain r²SCAN also gives moments, small or large, to many metals that have no magnetic order."], "caution": "Some of these results are doubtful; see the notes after them.", "values": {"magnetic_order": "antiferromagnetic", "kind_of_order_is_decided_in_this_method": true, "net_moment_μB_per_formula_unit": 0.0, "site_moments_μB": {"Cr": [0.72, -0.72], "C1": [0.1, -0.1]}, "list_of_orders": [{"order": "the ground state's order (spins opposed in all of the Cr–Cr pairs at 2.60 Å and all at 5.13 Å)", "energy_meV_per_magnetic_atom": -6.3}, {"order": "spins opposed in all of the Cr–Cr pairs at 2.60 Å and none at 5.13 Å (0.5 μB on Cr)", "energy_meV_per_magnetic_atom": -4.3}, {"order": "no moments", "energy_meV_per_magnetic_atom": 0}]}, "structure": {"cell": {"a": 10.369, "b": 3.603, "c": 5.89, "beta": 104.44}, "sites": [["La", "4i", 0.4026, 0, 0.677], ["Cr", "4i", 0.1603, 0, 0.9059], ["C", "2a", 0, 0, 0], ["C", "4i", 0.3036, 0, 0.197]], "relaxed_in": "r²SCAN", "starting_structure": "a guess, made by putting other elements into another crystal's structure, and relaxing or resizing it with learned potentials"}, "ground_state": {"method": "r²SCAN", "program": "dft", "energy_above_hull_meV_per_atom": 20}, "notes_on_the_results": {"notes": ["By their coarse meshes of k-points, the list's energies can be several meV off.", "Spins are opposed in all of the Cr–Cr pairs at 2.63 Å and in none at 3.60 Å. DFT often gives a metal weak moments that the real one lacks, so this one's may not be real.", "This is the lowest state found from 19 collinear starts. The list's distances and energies, per Cr, are from rougher runs with fewer k-points, on the structure relaxed from parallel spins. With the two compared states relaxed and with the full k-points, this state lies 11.1 meV per Cr below the state without moments."]}}